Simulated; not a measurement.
{"formula": "C15H16N2O2", "space_group": "P-1", "property": "spin–orbit splittings at the band edges", "method": {"name": "r²SCAN with spin–orbit coupling", "program": "dft", "known_error": "In our tests on 11 semiconductors with no atom heavier than tellurium, r²SCAN's split-off energies were typically 5% under the measured ones (in Carrier and Wei, arXiv:cond-mat/0403409), while its gaps are usually too narrow, and its spin splittings have had only one test against measurement (Sakano et al., arXiv:1205.3005)."}, "notes": ["The bands, and so the gap, were made self-consistent with spin–orbit coupling, with no atom moved.", "The crystal has an inversion, which with time reversal keeps every level twofold, so no band's spins are split.", "Coordinates of k are in the reciprocal axes of the conventional cell.", "The remaining notes are on the crystal's structure and ground state.", "In a crystal of molecules, the gap in r²SCAN+rVV10 was typically 35 to 45% narrower than by G₀W₀ in our tests."], "structure": {"cell": {"a": 8.503, "b": 8.923, "c": 9.106, "alpha": 75.14, "beta": 87.86, "gamma": 72.88}, "sites": [["C", "2i", -0.0002, 0.3842, 0.2702], ["C", "2i", 0.0116, 0.2534, 0.0714], ["C", "2i", 0.0678, 0.7004, 0.8017], ["C", "2i", 0.1458, 0.2103, 0.6604], ["C", "2i", 0.1548, 0.2879, 0.0249], ["C", "2i", 0.1657, 0.0648, 0.7705], ["C", "2i", 0.2215, 0.3742, 0.1032], ["C", "2i", 0.2814, 0.8731, 0.4576], ["C", "2i", 0.2817, 0.2637, 0.613], ["C", "2i", 0.3216, 0.9741, 0.8349], ["C", "2i", 0.3616, 0.6693, 0.2941], ["C", "2i", 0.3971, 0.7211, 0.5517], ["C", "2i", 0.4164, 0.7689, 0.3813], ["C", "2i", 0.4392, 0.1726, 0.6744], ["C", "2i", 0.4573, 0.0283, 0.7867], ["H", "2i", 0.0421, 0.808, 0.9925], ["H", "2i", 0.0551, 0.5716, 0.6341], ["H", "2i", 0.023, 0.2808, 0.6139], ["H", "2i", 0.0587, 0.0241, 0.8054], ["H", "2i", 0.1797, 0.7287, 0.7623], ["H", "2i", 0.1564, 0.8742, 0.4372], ["H", "2i", 0.1849, 0.4965, 0.2732], ["H", "2i", 0.2176, 0.2543, 0.9273], ["H", "2i", 0.268, 0.377, 0.5272], ["H", "2i", 0.2971, 0.9872, 0.4649], ["H", "2i", 0.3385, 0.8619, 0.9231], ["H", "2i", 0.3535, 0.6163, 0.5947], ["H", "2i", 0.391, 0.4945, 0.1115], ["H", "2i", 0.417, 0.383, 0.9717], ["H", "2i", 0.4209, 0.042, 0.1635], ["H", "2i", 0.49, 0.733, 0.6225], ["O", "2i", 0.2436, 0.6144, 0.346], ["O", "2i", 0.4354, 0.6454, 0.1759], ["N", "2i", 0.1399, 0.4205, 0.2226], ["N", "2i", 0.3597, 0.4122, 0.0651]], "relaxed_in": "r²SCAN+rVV10", "starting_structure": "a measured one from the Crystallography Open Database"}, "values": {"r²SCAN_gap_without_the_coupling_eV": 3.16, "r²SCAN_gap_with_the_coupling_eV": 3.16, "valence_top_at": "near k = (0.5, 0.08, −0.42)", "conduction_bottom_at": "near k = (0.5, 0.08, −0.42)", "valence_spin_splitting_meV": 0, "valence_spin_splitting_coefficient_α_eV_Å": 0, "conduction_spin_splitting_meV": 0, "conduction_spin_splitting_coefficient_α_eV_Å": 0}, "ground_state": {"method": "r²SCAN+rVV10", "program": "dft", "energy_above_hull_meV_per_atom": 168, "magnetic_order": "none"}, "notes_on_the_results": {"notes": ["Without the coupling, neither edge is a threefold level that lies clear of the other bands, so no split-off energy is given."]}, "run_times": {"this_property": ["r²SCAN single point, 2 runs (70 atoms): 9 s (18 k-points) and 50 s (72 k-points) on 16 vCPUs.", "r²SCAN single point with band energies, 2 runs (70 atoms, 18 k-points): 9 s (bands at 33 k-points) and 17 s (bands at 78 k-points) on 16 vCPUs (AMD EPYC).", "r²SCAN+SOC single point with band energies (70 atoms, 18 k-points, with a search for the band edges over many further k-points): 17 s on 16 vCPUs (AMD EPYC).", "Together these used 27 vCPU-minutes."]}}